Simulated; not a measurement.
{"formula": "La2Cu(SeO3)4", "space_group": "P2_1/c", "property": "relaxed structure and formation energy", "method": {"name": "r²SCAN", "program": "dft", "known_error": "On oxides and halides in our tests, it missed measured formation enthalpies by 0.07 eV per atom and volumes by 1% on average. Its competing phases and elements may have used any of our builds. Put on one zero, their energies agreed within 0.13 meV per atom in nine of ten, but about one magnetic run in fifty ended in another state."}, "notes": ["A learned potential took the relaxation's first steps, and DFT finished it. No distortion of lower symmetry was looked for, except any that an order of spins or orbitals brings, so the crystal may be unstable against one.", "The hull is built from a list of measured and predicted phases of these elements, in the same method. Most of those were relaxed by a learned potential and then loosely by DFT, which in a few left the potential's cell as it was.", "In our tests the cohesive energies of 22 transition metals missed by 0.4 eV per atom on average, and a compound carries its elements' errors in proportion.", "A label such as Se1 counts that element's sites, in the structure's order.", "Our list of phases has no other structure of this formula, so none was compared.", "r²SCAN binds monovalent Cu in oxides too weakly against divalent Cu and the metal, by about 0.1 eV for each Cu atom in our test against measurement. So it makes Cu₂O unstable against CuO and Cu, though the real one is stable.", "r²SCAN can choose the wrong magnetic order, or give one to a crystal that really has none."], "caution": "Some of these results are doubtful; see the notes after them.", "values": {"formation_energy_eV_per_atom": -1.735, "energy_above_hull_meV_per_atom": 0, "cohesive_energy_eV_per_atom": 4.68, "band_gap_eV": 1.89, "gap_is_direct": true, "least_direct_gap_eV": 1.89, "density_g_per_cm3": 4.71, "volume_Å3_per_atom": 15.77, "magnetic_order": "antiferromagnetic", "kind_of_order_is_decided_in_this_method": true, "net_moment_μB_per_formula_unit": 0.0, "dimensions_of_bonding": 3, "is_polar": false, "nearest_neighbours_Å": {"Se–O": 1.68, "Cu–O": 1.91, "La–O": 2.49}, "neighbours": {"La": "10 O at 2.49 to 2.87 Å", "Cu": "4 O (2 at 1.91 and 2 at 1.94 Å) [CuO₄ square]", "Se1 and Se2": "3 O at 1.68 to 1.73 Å [SeO₃ trigonal pyramid]", "O1": "1 Se at 1.70 Å and 1 Cu at 1.91 Å (Se–O–Cu 118°)", "O2": "1 Se at 1.73 Å, 1 Cu at 1.94 Å (Se–O–Cu 120°) and 1 La at 2.74 Å", "O3 and O5": "1 Se at 1.69 to 1.71 Å and 2 La at 2.49 to 2.57 Å", "O4": "1 Se at 1.68 Å and 2 La at 2.54 and 2.87 Å", "O6": "1 Se at 1.73 Å and 3 La (1 at 2.59, 1 at 2.67 and 1 at 2.76 Å)"}, "lowest_mixture_of_other_formulas": [{"formula": "La2(SeO3)3", "space_group": "Pnma", "share_of_atoms": 0.737, "formation_energy_eV_per_atom": -2.044, "structure_is_from": "the Materials Project"}, {"formula": "CuSeO3", "space_group": "Pbca", "share_of_atoms": 0.263, "formation_energy_eV_per_atom": -0.789, "structure_is_from": "the Materials Project"}], "energy_above_that_mixture_meV_per_atom": -21}, "structure": {"cell": {"a": 10.627, "b": 7.147, "c": 8.433, "beta": 110.67}, "sites": [["La", "4e", 0.4158, 0.1684, 0.2631], ["Cu", "2a", 0, 0, 0], ["Se", "4e", 0.1275, 0.171, 0.3711], ["Se", "4e", 0.311, 0.6805, 0.368], ["O", "4e", 0.056, 0.1129, 0.8303], ["O", "4e", 0.1433, 0.1281, 0.1768], ["O", "4e", 0.2934, 0.2168, 0.4696], ["O", "4e", 0.3471, 0.6152, 0.571], ["O", "4e", 0.3805, 0.5137, 0.2797], ["O", "4e", 0.4384, 0.6555, 0.9069]], "relaxed_in": "r²SCAN", "before_relaxation": {"source": "a calculated one from the Materials Project", "space_group": "P2_1/c", "cell": {"a": 10.897, "b": 7.213, "c": 8.461, "beta": 110.36}, "sites": [["La", "4e", 0.4138, 0.1662, 0.2601], ["Cu", "2a", 0, 0, 0], ["Se", "4e", 0.1278, 0.1752, 0.3697], ["Se", "4e", 0.3162, 0.6787, 0.3677], ["O", "4e", 0.0557, 0.1076, 0.8258], ["O", "4e", 0.1434, 0.1292, 0.1731], ["O", "4e", 0.2928, 0.2188, 0.4663], ["O", "4e", 0.346, 0.6144, 0.572], ["O", "4e", 0.3877, 0.5106, 0.281], ["O", "4e", 0.4428, 0.6568, 0.9095]]}}, "notes_on_the_results": {"notes": ["Through its 10 O, La shares faces with 2 La, edges with 3 La and 3 Se, and corners with 1 Cu and 4 Se. Through its 4 O, Cu shares corners with 2 La and 4 Se. Through its 3 O, Se1 shares an edge with 1 La, and corners with 1 La and 2 Cu. Through its 3 O, Se2 shares edges with 2 La, and corners with 3 La.", "The formation energy is relative to double hcp La, fcc Cu, trigonal Se and O₂ molecules.", "The relaxed crystal is itself among the listed phases, one from the Materials Project, and the Materials Project or the COD lists a sample in its space group.", "The band gap is direct, at a point near k = (0.33, 0.33, −0.33). The valence bands are as high at a point near k = (0.09, 0.22, −0.26), to within 0.01 eV. The conduction bands are as low at the zone-boundary point k = (0, 0.5, 0), to within 0.01 eV. Here k is in the reciprocal axes of the conventional cell.", "Without a U, the gap in r²SCAN of a compound with moments on an open d shell can be several times too narrow."]}, "run_times": {"relaxation_and_ground_state": ["The learned potential PET-MAD, first guess at the structure, which DFT may not use (38 atoms): 12 s on 4 vCPUs (AMD EPYC).", "r²SCAN single point, 12 runs: from 17 s (38 atoms, 24 k-points, spin-polarised, light settings) to 60 s (38 atoms, 72 k-points, spin-polarised) on 16 vCPUs, summing to 5.6 min.", "r²SCAN relaxation (38 atoms, 24 k-points, spin-polarised, 8 steps): 47 s on 16 vCPUs (AMD EPYC).", "r²SCAN single point with band energies, 2 runs (38 atoms, 72 k-points, spin-polarised): 93 s (bands at 53 k-points) and 2.1 min (bands at 83 k-points) on 16 vCPUs (AMD EPYC).", "Together these used 2.7 vCPU-hours."]}}